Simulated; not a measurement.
{"formula": "VRuAs", "space_group": "F-43m", "property": "self-trapping of a carrier as a small polaron", "of": {"carrier": "hole"}, "method": {"name": "r²SCAN supercell at one k-point, searched from several distortions in PBEsol, with the carrier's self-interaction avoided by taking its energy from an orbital of the distorted, neutral cell and its forces from a run with a twentieth of it", "program": "VASP 6.6.1, with our DFT code for the permittivities", "known_error": "In 34 cases in oxides and halides, of which only three were free holes, it agreed with measurement on whether a carrier traps itself."}, "notes": ["A starting distortion around a single atom was calculated for Ru, V and As. Much of the valence-band top lies on Ru."], "caution": "The crystal's structure or ground state is in some doubt; see the notes after the results.", "values": {"trapping_energy_eV": 0.0}, "structure": {"cell": {"a": 5.75}, "sites": [["V", "4a", 0, 0, 0], ["Ru", "4c", 0.25, 0.25, 0.25], ["As", "4b", 0.5, 0.5, 0.5]], "relaxed_in": "r²SCAN", "starting_structure": "a calculated one from the Open Quantum Materials Database"}, "ground_state": {"method": "r²SCAN", "program": "our DFT code", "energy_above_hull_meV_per_atom": 0, "magnetic_order": "none"}, "notes_on_the_results": {"notes": ["The supercell has 48 atoms, and its images lie 10.0 Å apart. In that cell, at one mean-value k-point, away from Γ, VASP relaxed three starting distortions with PBEsol, in which none bound the hole, and then the likeliest of them with r²SCAN. In r²SCAN, at that k-point, the undistorted cell's highest filled orbital is 58% on Ru, 32% on V and 10% on As, counting only what lies within spheres about the atoms.", "No self-trapped hole was found. From the likeliest starting structure it spread too far to count as localised in both functionals, even when the forces that it exerts on the atoms were artificially increased. So the trapping energy is given as 0. A large polaron, wider than the cell, isn't ruled out.", "The remaining notes are on the crystal's structure and ground state.", "Learned potentials relaxed some other structures of this formula and put them higher, and DFT didn't calculate them, so one may still be lower.", "In r²SCAN, a gap as narrow as this crystal's is often half the real one, or less."]}, "run_times": {"this_property": ["Our DFT code, r²SCAN single point (3 atoms, 6×6×6 k-mesh): 5 s on 4 vCPUs (AMD EPYC).", "Our DFT code, r²SCAN DFPT Γ-point phonons, permittivity and Born charges with their ground state (3 atoms, 8×8×8 k-mesh, further k-points of its own for the field's response): 19 s on 4 vCPUs (AMD EPYC)."]}}